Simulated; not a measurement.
{"material": "amorphous Ta₀.₆Si₀.₄O₂.₃ on Ge", "family": "amorphous insulators on silicon, germanium and other cubic channels", "design": {"channel": "Ge", "host": "Ta", "guest": "Si", "share": 0.4, "nitrogen": 0}, "what": "one periodic stack of amorphous Ta₀.₆Si₀.₄O₂.₃ and Ge(001), with two interfaces", "formula": "Ta24Ge88O108Si16", "method": "A stack is periodic, with two abrupt interfaces on Ge(001), and has no native oxide, interlayer, hydrogen or fixed charge. The insulator has just enough extra anions to take the electrons of the faces' cut bonds. The insulator was melted and quenched between the faces by the learned potential PET-MAD, with every mass set to 25 u, under restraints that keep the channel whole, its back bonds free of anions, the anions apart and the film unpolarised. Then r²SCAN relaxed it for up to about eight steps at one k-point, with the channel's inner planes held, and lined up the two sides by the potentials at their atoms. The insulator's edges are medians over 6 cells of the glass alone, which PET-MAD quenched and r²SCAN relaxed. They are from PBE0 with 1/ε∞ of exact exchange, in one snapshot of PET-MAD's zero-point and 300 K vibrations. The channel's edges are HSE06's at r²SCAN's lattice, with the valence edge raised as spin–orbit coupling raises r²SCAN's. The code is our DFT code, but for the channel's lattice and spin–orbit shift and the glass's ε∞, which are VASP's.", "check_against_measurements": {"summary": "This method failed its check, against internal photoemission from one group on 12 channels and photoemission from seven groups on silicon. Between channels, a change in the insulator's conduction edge over the channel's valence edge was 0.68 eV off (root mean square), where 0.5 was allowed and predicting no change gives 0.70. A change of insulator was 0.69 eV off for electrons, against 0.64, and 0.87 for holes, against 0.92. Without silica, both were about twice as far off as predicting no change. Against internal photoemission, the conduction edges of insulators other than silica lay 0.5 eV too low on silicon, on average, and 0.5 eV too high on germanium. Barriers for holes were 0.7 eV too high on average, and Al₂O₃'s and HfO₂'s on silicon 0.9 to 2.3 eV too high. Nine of the alloy channels weren't compared, SiGe among them. The channel's gap, which the barrier for electrons subtracts, is unchecked, as are the density, the permittivity and the bonds.", "properties": {}}, "caveats": ["The potential feels no long-range field, and it sets where the ions near the interface end up, and so the interface's dipole. Melting eight pairs again in r²SCAN moved their mean barriers by up to 0.7 eV, and the standard errors leave that out.", "A stack has a gap if r²SCAN gives it over 0.3 eV at its one k-point. The others are averaged in, and the mean is unsound if they are the majority.", "By our own rule, a cell is partly crystallised if its cations' strongest Bragg peak is over half a perfect crystal's. Glassy ones have 0.15 to 0.4 of it, and some lie between.", "The hybrid's gaps of these glasses can miss those of real films by about 2 eV either way. Silica's is 9.9 eV against a measured 8.9 (Afanas'ev and Stesmans, 2000)."], "this_stack": {"electron_barrier_ev": 2.701, "hole_barrier_ev": 3.061, "r2scan_gap_at_one_k_point_ev": 0.339}, "mean_of_all_stacks": {"electron_barrier_ev": 2.272, "hole_barrier_ev": 3.49, "percent_with_a_gap": 100.0}, "partly_crystallised": false, "strongest_bragg_peak_of_the_cations": 0.265, "mean_atom_of_the_channel_faces": {"bonds_to_insulator_anions": 2.0, "bonds_to_insulator_cations": 0.0, "bonds_along_the_face": 0.0, "share_with_under_four_bonds": 0.062}, "largest_force_left_ev_angstrom": 0.047, "quench_ps": 13.8, "structure_from_learned_potential": {"lattice_angstrom": [[11.361, 0.0, 0.0], [0.0, 11.361, 0.0], [0.0, 0.0, 33.309]], "sites_fractional": [["Ge", 0.9807, 0.0084, 0.4208], ["Ge", 0.2303, 0.1998, 0.4307], ["Ge", 0.9938, 0.4902, 0.4255], ["Ge", 0.2651, 0.773, 0.4236], ["Ge", 0.4721, 0.9863, 0.4252], ["Ge", 0.7855, 0.2775, 0.4257], ["Ge", 0.5009, 0.5431, 0.4272], ["Ge", 0.7863, 0.7737, 0.4204], ["Ge", 0.1448, 0.3721, 0.389], ["Ge", 0.3721, 0.1275, 0.3808], ["Ge", 0.1256, 0.8869, 0.3837], ["Ge", 0.3763, 0.6405, 0.379], ["Ge", 0.6257, 0.3884, 0.3901], ["Ge", 0.8768, 0.1432, 0.3771], ["Ge", 0.6268, 0.8806, 0.3857], ["Ge", 0.8861, 0.6248, 0.3806], ["Ge", 0.0136, 0.2628, 0.3406], ["Ge", 0.2518, 0.0012, 0.3395], ["Ge", 0.0064, 0.7557, 0.3408], ["Ge", 0.252, 0.5027, 0.3421], ["Ge", 0.5064, 0.2574, 0.3437], ["Ge", 0.7496, 0.0045, 0.3413], ["Ge", 0.5076, 0.7596, 0.3399], ["Ge", 0.7496, 0.5016, 0.3423], ["Ge", 0.125, 0.125, 0.2984], ["Ge", 0.375, 0.375, 0.2984], ["Ge", 0.125, 0.625, 0.2984], ["Ge", 0.375, 0.875, 0.2984], ["Ge", 0.625, 0.125, 0.2984], ["Ge", 0.875, 0.375, 0.2984], ["Ge", 0.625, 0.625, 0.2984], ["Ge", 0.875, 0.875, 0.2984], ["Ge", 0.0, 0.0, 0.2558], ["Ge", 0.25, 0.25, 0.2558], ["Ge", 0.0, 0.5, 0.2558], ["Ge", 0.25, 0.75, 0.2558], ["Ge", 0.5, 0.0, 0.2558], ["Ge", 0.75, 0.25, 0.2558], ["Ge", 0.5, 0.5, 0.2558], ["Ge", 0.75, 0.75, 0.2558], ["Ge", 0.125, 0.375, 0.2132], ["Ge", 0.375, 0.125, 0.2132], ["Ge", 0.125, 0.875, 0.2132], ["Ge", 0.375, 0.625, 0.2132], ["Ge", 0.625, 0.375, 0.2132], ["Ge", 0.875, 0.125, 0.2132], ["Ge", 0.625, 0.875, 0.2132], ["Ge", 0.875, 0.625, 0.2132], ["Ge", 0.0, 0.25, 0.1705], ["Ge", 0.25, 0.0, 0.1705], ["Ge", 0.0, 0.75, 0.1705], ["Ge", 0.25, 0.5, 0.1705], ["Ge", 0.5, 0.25, 0.1705], ["Ge", 0.75, 0.0, 0.1705], ["Ge", 0.5, 0.75, 0.1705], ["Ge", 0.75, 0.5, 0.1705], ["Ge", 0.125, 0.125, 0.1279], ["Ge", 0.375, 0.375, 0.1279], ["Ge", 0.125, 0.625, 0.1279], ["Ge", 0.375, 0.875, 0.1279], ["Ge", 0.625, 0.125, 0.1279], ["Ge", 0.875, 0.375, 0.1279], ["Ge", 0.625, 0.625, 0.1279], ["Ge", 0.875, 0.875, 0.1279], ["Ge", 0.0049, 0.9955, 0.0869], ["Ge", 0.2527, 0.2528, 0.0835], ["Ge", 0.0046, 0.4944, 0.0854], ["Ge", 0.2542, 0.746, 0.085], ["Ge", 0.5051, 0.0025, 0.0818], ["Ge", 0.7511, 0.2452, 0.083], ["Ge", 0.4937, 0.5006, 0.0863], ["Ge", 0.7468, 0.7559, 0.0846], ["Ge", 0.1323, 0.3814, 0.0395], ["Ge", 0.3804, 0.1305, 0.0393], ["Ge", 0.1343, 0.8763, 0.0446], ["Ge", 0.3617, 0.6112, 0.041], ["Ge", 0.6137, 0.3726, 0.0443], ["Ge", 0.8862, 0.1151, 0.0429], ["Ge", 0.6353, 0.8854, 0.036], ["Ge", 0.8782, 0.6241, 0.048], ["Ge", 0.0404, 0.2142, 0.0037], ["Ge", 0.2446, 0.0108, 0.9998], ["Ge", 0.9915, 0.7601, 0.0077], ["Ge", 0.2401, 0.4905, 0.9825], ["Ge", 0.4673, 0.2868, 0.9944], ["Ge", 0.8059, 0.9762, 0.9911], ["Ge", 0.5197, 0.7223, 0.0073], ["Ge", 0.7319, 0.5172, 0.0096], ["O", 0.3273, 0.3876, 0.8557], ["O", 0.8206, 0.5455, 0.7201], ["Si", 0.8116, 0.294, 0.5791], ["Ta", 0.921, 0.8003, 0.559], ["Si", 0.5736, 0.9861, 0.5121], ["O", 0.4657, 0.4065, 0.6762], ["O", 0.9573, 0.1732, 0.7889], ["Si", 0.569, 0.3053, 0.6783], ["O", 0.0937, 0.277, 0.6325], ["Si", 0.1452, 0.4086, 0.6266], ["O", 0.7152, 0.5842, 0.8153], ["O", 0.5412, 0.0606, 0.5518], ["O", 0.0312, 0.7561, 0.5176], ["Ta", 0.1824, 0.6107, 0.6831], ["O", 0.07, 0.8786, 0.8419], ["O", 0.7476, 0.4452, 0.9625], ["O", 0.2649, 0.7612, 0.8353], ["O", 0.2721, 0.9451, 0.8821], ["Si", 0.1696, 0.9669, 0.7451], ["O", 0.6871, 0.3847, 0.6799], ["Si", 0.5456, 0.7872, 0.8803], ["O", 0.647, 0.6393, 0.9948], ["Ta", 0.1477, 0.376, 0.8835], ["O", 0.442, 0.3084, 0.5751], ["Si", 0.3745, 0.969, 0.9154], ["O", 0.4641, 0.7343, 0.9583], ["O", 0.6726, 0.3642, 0.7703], ["O", 0.8383, 0.8169, 0.8502], ["O", 0.4951, 0.4703, 0.8088], ["O", 0.5679, 0.8343, 0.8344], ["O", 0.3612, 0.2439, 0.4576], ["O", 0.6539, 0.8268, 0.7398], ["O", 0.6709, 0.7291, 0.8919], ["O", 0.9214, 0.1414, 0.8661], ["O", 0.2586, 0.2796, 0.9135], ["O", 0.841, 0.7702, 0.6716], ["O", 0.0466, 0.5146, 0.6253], ["O", 0.8319, 0.2232, 0.6211], ["Si", 0.4279, 0.6269, 0.9289], ["O", 0.8843, 0.3899, 0.442], ["Si", 0.3823, 0.3658, 0.4817], ["O", 0.974, 0.1569, 0.7112], ["O", 0.5565, 0.6453, 0.4613], ["O", 0.7881, 0.3279, 0.8333], ["Ta", 0.6533, 0.4315, 0.8237], ["O", 0.4561, 0.9881, 0.773], ["O", 0.7581, 0.7809, 0.5457], ["Ta", 0.7553, 0.715, 0.7122], ["O", 0.5461, 0.844, 0.5135], ["O", 0.5478, 0.1832, 0.7927], ["O", 0.2455, 0.0845, 0.7596], ["O", 0.9197, 0.9611, 0.5374], ["O", 0.3671, 0.8793, 0.4399], ["O", 0.5525, 0.528, 0.6094], ["O", 0.4955, 0.8999, 0.9044], ["Ta", 0.408, 0.2547, 0.8898], ["O", 0.5112, 0.0416, 0.4723], ["O", 0.5537, 0.3375, 0.8696], ["O", 0.3623, 0.1565, 0.8426], ["O", 0.9691, 0.8476, 0.6094], ["O", 0.7725, 0.72, 0.4695], ["Ta", 0.8019, 0.6585, 0.8626], ["O", 0.7142, 0.9947, 0.5044], ["O", 0.3424, 0.3735, 0.9845], ["O", 0.5666, 0.2134, 0.6416], ["O", 0.0965, 0.7438, 0.6675], ["O", 0.6371, 0.5679, 0.5341], ["Si", 0.1883, 0.8404, 0.8657], ["O", 0.042, 0.9557, 0.7683], ["O", 0.1308, 0.9539, 0.698], ["Si", 0.3589, 0.4283, 0.8093], ["O", 0.5536, 0.2307, 0.7187], ["O", 0.6779, 0.3359, 0.5697], ["Ta", 0.3809, 0.1485, 0.7883], ["Ta", 0.0787, 0.619, 0.9193], ["O", 0.2777, 0.5366, 0.796], ["Ta", 0.4918, 0.5619, 0.6587], ["Si", 0.111, 0.6549, 0.4971], ["Ta", 0.2599, 0.702, 0.7817], ["O", 0.9305, 0.6476, 0.8214], ["O", 0.2746, 0.6443, 0.7257], ["O", 0.515, 0.2865, 0.9421], ["Si", 0.2637, 0.4801, 0.5462], ["O", 0.8976, 0.4073, 0.5783], ["O", 0.3468, 0.3111, 0.78], ["Ta", 0.4818, 0.161, 0.5948], ["O", 0.0319, 0.5667, 0.4694], ["Si", 0.6368, 0.2303, 0.7586], ["Ta", 0.5365, 0.8504, 0.7799], ["Ta", 0.6413, 0.4065, 0.9211], ["Ta", 0.9637, 0.5736, 0.7645], ["O", 0.7448, 0.1419, 0.7495], ["Ta", 0.854, 0.0833, 0.5061], ["O", 0.2684, 0.3827, 0.5102], ["O", 0.5168, 0.5159, 0.9323], ["O", 0.3958, 0.5294, 0.5513], ["O", 0.8997, 0.8552, 0.9787], ["O", 0.3505, 0.6368, 0.6524], ["O", 0.2105, 0.7145, 0.4683], ["O", 0.218, 0.4522, 0.6649], ["O", 0.4369, 0.7285, 0.7734], ["O", 0.7145, 0.4968, 0.8809], ["O", 0.9153, 0.3571, 0.6823], ["O", 0.9597, 0.4302, 0.79], ["O", 0.352, 0.097, 0.6102], ["O", 0.9615, 0.2538, 0.9607], ["O", 0.1213, 0.3061, 0.8333], ["O", 0.7367, 0.2647, 0.9122], ["Si", 0.9165, 0.5261, 0.6047], ["O", 0.3194, 0.9417, 0.9595], ["O", 0.8725, 0.7289, 0.7555], ["O", 0.993, 0.0461, 0.6419], ["O", 0.9126, 0.6361, 0.5758], ["O", 0.3771, 0.471, 0.4481], ["O", 0.8178, 0.0519, 0.9442], ["O", 0.9838, 0.0757, 0.4685], ["O", 0.6133, 0.6443, 0.6871], ["O", 0.1357, 0.1078, 0.9799], ["O", 0.8376, 0.9402, 0.7887], ["O", 0.9816, 0.3391, 0.8892], ["O", 0.2488, 0.8574, 0.7587], ["Ta", 0.9641, 0.2051, 0.6576], ["O", 0.0868, 0.6985, 0.7783], ["O", 0.0607, 0.5505, 0.7195], ["Ta", 0.6502, 0.712, 0.5078], ["O", 0.8198, 0.5305, 0.6408], ["O", 0.4169, 0.1043, 0.9137], ["Ta", 0.9975, 0.8932, 0.6669], ["O", 0.1363, 0.5376, 0.8718], ["O", 0.7669, 0.1858, 0.4663], ["O", 0.0691, 0.6666, 0.9746], ["O", 0.8795, 0.8934, 0.4311], ["O", 0.1218, 0.4598, 0.9436], ["Ta", 0.9501, 0.8259, 0.8058], ["Si", 0.8127, 0.4506, 0.6815], ["O", 0.2162, 0.4132, 0.5852], ["O", 0.4456, 0.6833, 0.8841], ["O", 0.8567, 0.2054, 0.5435], ["O", 0.5104, 0.3755, 0.5028], ["Ta", 0.8925, 0.0604, 0.7516], ["O", 0.8909, 0.9497, 0.7067], ["O", 0.2939, 0.5856, 0.9397], ["Ta", 0.8763, 0.1888, 0.9173], ["Ta", 0.9488, 0.2835, 0.829], ["Ta", 0.5429, 0.4398, 0.5566], ["O", 0.1738, 0.5831, 0.5329], ["O", 0.9204, 0.6245, 0.9034], ["O", 0.1431, 0.764, 0.9038]]}, "structure_after_r2scan": {"lattice_angstrom": [[11.361, 0.0, 0.0], [0.0, 11.361, 0.0], [0.0, 0.0, 33.309]], "sites_fractional": [["Ge", 0.9711, 0.9975, 0.4237], ["Ge", 0.2117, 0.1782, 0.4364], ["Ge", 0.9895, 0.4798, 0.4274], ["Ge", 0.259, 0.7664, 0.4244], ["Ge", 0.4618, 0.9824, 0.4275], ["Ge", 0.7821, 0.2683, 0.426], ["Ge", 0.4932, 0.5262, 0.4265], ["Ge", 0.778, 0.7695, 0.4223], ["Ge", 0.1448, 0.3607, 0.3898], ["Ge", 0.3658, 0.1318, 0.3829], ["Ge", 0.1208, 0.8832, 0.3849], ["Ge", 0.3712, 0.6337, 0.3799], ["Ge", 0.6273, 0.3842, 0.3896], ["Ge", 0.8761, 0.1346, 0.3778], ["Ge", 0.6202, 0.8792, 0.3862], ["Ge", 0.8834, 0.6221, 0.3821], ["Ge", 0.0106, 0.2588, 0.3413], ["Ge", 0.2504, 0.001, 0.341], ["Ge", 0.0034, 0.7528, 0.3414], ["Ge", 0.2466, 0.4973, 0.3427], ["Ge", 0.5041, 0.254, 0.3442], ["Ge", 0.7466, 0.001, 0.3417], ["Ge", 0.5024, 0.7554, 0.341], ["Ge", 0.7495, 0.4996, 0.3425], ["Ge", 0.125, 0.125, 0.2984], ["Ge", 0.375, 0.375, 0.2984], ["Ge", 0.125, 0.625, 0.2984], ["Ge", 0.375, 0.875, 0.2984], ["Ge", 0.625, 0.125, 0.2984], ["Ge", 0.875, 0.375, 0.2984], ["Ge", 0.625, 0.625, 0.2984], ["Ge", 0.875, 0.875, 0.2984], ["Ge", 0.0, 0.0, 0.2558], ["Ge", 0.25, 0.25, 0.2558], ["Ge", 0.0, 0.5, 0.2558], ["Ge", 0.25, 0.75, 0.2558], ["Ge", 0.5, 0.0, 0.2558], ["Ge", 0.75, 0.25, 0.2558], ["Ge", 0.5, 0.5, 0.2558], ["Ge", 0.75, 0.75, 0.2558], ["Ge", 0.125, 0.375, 0.2132], ["Ge", 0.375, 0.125, 0.2132], ["Ge", 0.125, 0.875, 0.2132], ["Ge", 0.375, 0.625, 0.2132], ["Ge", 0.625, 0.375, 0.2132], ["Ge", 0.875, 0.125, 0.2132], ["Ge", 0.625, 0.875, 0.2132], ["Ge", 0.875, 0.625, 0.2132], ["Ge", 0.0, 0.25, 0.1705], ["Ge", 0.25, 0.0, 0.1705], ["Ge", 0.0, 0.75, 0.1705], ["Ge", 0.25, 0.5, 0.1705], ["Ge", 0.5, 0.25, 0.1705], ["Ge", 0.75, 0.0, 0.1705], ["Ge", 0.5, 0.75, 0.1705], ["Ge", 0.75, 0.5, 0.1705], ["Ge", 0.125, 0.125, 0.1279], ["Ge", 0.375, 0.375, 0.1279], ["Ge", 0.125, 0.625, 0.1279], ["Ge", 0.375, 0.875, 0.1279], ["Ge", 0.625, 0.125, 0.1279], ["Ge", 0.875, 0.375, 0.1279], ["Ge", 0.625, 0.625, 0.1279], ["Ge", 0.875, 0.875, 0.1279], ["Ge", 0.0057, 0.994, 0.0873], ["Ge", 0.2521, 0.2529, 0.0837], ["Ge", 0.003, 0.495, 0.0862], ["Ge", 0.2554, 0.7444, 0.0857], ["Ge", 0.5055, 0.0016, 0.0828], ["Ge", 0.7492, 0.2453, 0.0838], ["Ge", 0.4925, 0.5001, 0.0861], ["Ge", 0.7455, 0.7555, 0.0848], ["Ge", 0.1262, 0.3788, 0.0401], ["Ge", 0.378, 0.1256, 0.0402], ["Ge", 0.1326, 0.8712, 0.0446], ["Ge", 0.3582, 0.6086, 0.0408], ["Ge", 0.6107, 0.3687, 0.0438], ["Ge", 0.8831, 0.1143, 0.0447], ["Ge", 0.6315, 0.884, 0.0363], ["Ge", 0.8741, 0.6204, 0.0481], ["Ge", 0.034, 0.2117, 0.0055], ["Ge", 0.2407, 0.0074, 0.0008], ["Ge", 0.9889, 0.7545, 0.0089], ["Ge", 0.2337, 0.483, 0.984], ["Ge", 0.4612, 0.2806, 0.9954], ["Ge", 0.8046, 0.974, 0.9947], ["Ge", 0.5156, 0.7211, 0.0089], ["Ge", 0.7264, 0.5151, 0.01], ["O", 0.3179, 0.3737, 0.8551], ["O", 0.8058, 0.5308, 0.7198], ["Si", 0.7908, 0.2805, 0.5792], ["Ta", 0.9043, 0.7878, 0.5575], ["Si", 0.5567, 0.9737, 0.5146], ["O", 0.4494, 0.3985, 0.6818], ["O", 0.939, 0.1578, 0.7888], ["Si", 0.5499, 0.2944, 0.6804], ["O", 0.076, 0.2626, 0.6311], ["Si", 0.1271, 0.3939, 0.6235], ["O", 0.7022, 0.5695, 0.8154], ["O", 0.5215, 0.0424, 0.5552], ["O", 0.0104, 0.7477, 0.5149], ["Ta", 0.1693, 0.5944, 0.6806], ["O", 0.0593, 0.8629, 0.8408], ["O", 0.7401, 0.4435, 0.9628], ["O", 0.2563, 0.7493, 0.8335], ["O", 0.2575, 0.9315, 0.8824], ["Si", 0.1541, 0.9525, 0.7432], ["O", 0.6711, 0.369, 0.6819], ["Si", 0.5329, 0.7726, 0.8788], ["O", 0.646, 0.6415, 0.9979], ["Ta", 0.14, 0.3634, 0.8838], ["O", 0.4196, 0.2964, 0.575], ["Si", 0.3628, 0.9573, 0.9143], ["O", 0.4597, 0.7285, 0.9596], ["O", 0.6641, 0.3431, 0.7718], ["O", 0.8315, 0.8028, 0.8509], ["O", 0.4847, 0.4535, 0.8082], ["O", 0.5512, 0.8145, 0.8323], ["O", 0.3281, 0.2208, 0.4698], ["O", 0.6442, 0.8123, 0.7394], ["O", 0.6594, 0.7185, 0.8908], ["O", 0.9128, 0.1315, 0.8674], ["O", 0.2531, 0.2706, 0.9146], ["O", 0.8302, 0.7546, 0.6698], ["O", 0.0276, 0.499, 0.6252], ["O", 0.8107, 0.2113, 0.6217], ["Si", 0.4226, 0.6184, 0.9315], ["O", 0.8822, 0.3775, 0.4437], ["Si", 0.365, 0.354, 0.4808], ["O", 0.9531, 0.1423, 0.7103], ["O", 0.5303, 0.6218, 0.4657], ["O", 0.7815, 0.3191, 0.8355], ["Ta", 0.6428, 0.4165, 0.8241], ["O", 0.4415, 0.9741, 0.7727], ["O", 0.7419, 0.7677, 0.5451], ["Ta", 0.7441, 0.7017, 0.711], ["O", 0.5296, 0.8313, 0.5148], ["O", 0.5324, 0.1681, 0.7943], ["O", 0.2299, 0.0689, 0.7588], ["O", 0.9017, 0.9502, 0.5387], ["O", 0.362, 0.8705, 0.4414], ["O", 0.5373, 0.5055, 0.6125], ["O", 0.4815, 0.8859, 0.9025], ["Ta", 0.3984, 0.2414, 0.8885], ["O", 0.4951, 0.0343, 0.4756], ["O", 0.5449, 0.3254, 0.8708], ["O", 0.3464, 0.1438, 0.8417], ["O", 0.9572, 0.8326, 0.6081], ["O", 0.7492, 0.702, 0.4686], ["Ta", 0.791, 0.6451, 0.8621], ["O", 0.6967, 0.9854, 0.5066], ["O", 0.3321, 0.3619, 0.9893], ["O", 0.5422, 0.2059, 0.643], ["O", 0.0826, 0.729, 0.6674], ["O", 0.62, 0.557, 0.5376], ["Si", 0.1779, 0.825, 0.8644], ["O", 0.028, 0.9423, 0.7676], ["O", 0.1139, 0.9415, 0.6964], ["Si", 0.3478, 0.4144, 0.8083], ["O", 0.5361, 0.216, 0.7204], ["O", 0.6561, 0.3195, 0.5707], ["Ta", 0.3651, 0.1348, 0.7871], ["Ta", 0.0665, 0.606, 0.9196], ["O", 0.2671, 0.5237, 0.7963], ["Ta", 0.4767, 0.5497, 0.6606], ["Si", 0.0999, 0.6494, 0.4975], ["Ta", 0.2473, 0.6874, 0.7797], ["O", 0.9161, 0.6322, 0.8209], ["O", 0.2568, 0.6215, 0.725], ["O", 0.5045, 0.2769, 0.9429], ["Si", 0.2466, 0.4817, 0.5458], ["O", 0.8763, 0.3943, 0.5782], ["O", 0.3323, 0.2977, 0.7793], ["Ta", 0.4602, 0.1507, 0.5959], ["O", 0.0277, 0.5498, 0.4724], ["Si", 0.6216, 0.2117, 0.7596], ["Ta", 0.5224, 0.8361, 0.7777], ["Ta", 0.632, 0.3973, 0.9228], ["Ta", 0.9518, 0.557, 0.7628], ["O", 0.7261, 0.1196, 0.7499], ["Ta", 0.8382, 0.0716, 0.5064], ["O", 0.2528, 0.4059, 0.5048], ["O", 0.5105, 0.5076, 0.9374], ["O", 0.3789, 0.5218, 0.5564], ["O", 0.8953, 0.8523, 0.9823], ["O", 0.3359, 0.6261, 0.6532], ["O", 0.1995, 0.7071, 0.4685], ["O", 0.2062, 0.4371, 0.6606], ["O", 0.4224, 0.7147, 0.7701], ["O", 0.6992, 0.4864, 0.8814], ["O", 0.9003, 0.3431, 0.6823], ["O", 0.9511, 0.4155, 0.7898], ["O", 0.3304, 0.0907, 0.6128], ["O", 0.9557, 0.2488, 0.9622], ["O", 0.111, 0.2911, 0.8339], ["O", 0.7301, 0.2568, 0.9158], ["Si", 0.8977, 0.513, 0.6042], ["O", 0.3108, 0.9374, 0.9596], ["O", 0.8604, 0.713, 0.7548], ["O", 0.9705, 0.0317, 0.6416], ["O", 0.8971, 0.624, 0.5758], ["O", 0.3774, 0.4271, 0.4389], ["O", 0.8154, 0.0475, 0.9476], ["O", 0.9744, 0.0676, 0.4711], ["O", 0.6007, 0.6314, 0.6875], ["O", 0.1311, 0.1061, 0.9829], ["O", 0.8239, 0.9235, 0.7887], ["O", 0.9749, 0.328, 0.8904], ["O", 0.2324, 0.8412, 0.7562], ["Ta", 0.9458, 0.1917, 0.6564], ["O", 0.0737, 0.6815, 0.7783], ["O", 0.0472, 0.5339, 0.718], ["Ta", 0.63, 0.6972, 0.5083], ["O", 0.802, 0.516, 0.6408], ["O", 0.4093, 0.0916, 0.9123], ["Ta", 0.981, 0.877, 0.6652], ["O", 0.127, 0.5243, 0.8724], ["O", 0.7548, 0.1742, 0.4657], ["O", 0.059, 0.6595, 0.9745], ["O", 0.867, 0.8878, 0.438], ["O", 0.1154, 0.4507, 0.9448], ["Ta", 0.9381, 0.8101, 0.8049], ["Si", 0.7964, 0.4355, 0.6813], ["O", 0.1891, 0.4006, 0.5804], ["O", 0.4356, 0.6675, 0.8858], ["O", 0.8381, 0.192, 0.5443], ["O", 0.4891, 0.3702, 0.504], ["Ta", 0.8768, 0.043, 0.7506], ["O", 0.8756, 0.9307, 0.7066], ["O", 0.2893, 0.5772, 0.9428], ["Ta", 0.8709, 0.1823, 0.9187], ["Ta", 0.9391, 0.2679, 0.8288], ["Ta", 0.5234, 0.4283, 0.558], ["O", 0.1628, 0.5933, 0.5366], ["O", 0.9081, 0.6103, 0.9038], ["O", 0.1348, 0.7476, 0.9027]]}, "definitions": "The barrier for holes is the channel's valence edge less the insulator's, and that for electrons is the insulator's conduction edge less the channel's. By our own rule, the glass's valence edge passes over one filled level for every 20 anions, which in oxides usually puts it 0.2 to 0.7 eV under the highest, and with nitrogen can put it further. Its conduction edge passes over up to as many empty levels that are spread over fewer than ten atoms.", "run_times": ["r²SCAN and HSE06 on the channel's crystal in our DFT code (8 atoms): 44 s on 16 vCPUs (Intel Xeon).", "melt, quench and vibrations of the glass with PET-MAD, 6 runs (99 atoms): 1,942 to 2,043 s each on 4 vCPUs (AMD EPYC).", "r²SCAN relaxation of the glass in our DFT code, 6 runs (99 atoms): 217 to 488 s each on 16 vCPUs (AMD EPYC, Intel Xeon).", "levels of the glass in our DFT code, once with HSE06 and twice with dielectric-dependent PBE0, 6 runs (99 atoms): 219 to 528 s each on 16 vCPUs (AMD EPYC, Intel Xeon).", "melt and quench of the insulator on the channel with PET-MAD, 10 runs (236 atoms): 1,180 to 1,805 s each on 16 vCPUs (AMD EPYC).", "r²SCAN relaxation of the stack in our DFT code, 10 runs (236 atoms): 239 to 751 s each on 16 vCPUs (AMD EPYC, Intel Xeon)."]}